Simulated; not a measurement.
{"subject": "MgZnO₂ with Nb on 3.12% of the Zn sites (6.6×10²⁰ cm⁻³)", "series": ["Dopants on 3.12% of the Zn sites of MgZnO₂ (6.6×10²⁰ cm⁻³)", "Nb on Zn in MgZnO₂"], "host": {"name": "MgZnO₂", "space_group": "Pmc2_1", "conventional_vectors_ang": {"a": [-3.265, 0.0, 0.0], "b": [0.0, 5.614, 0.0], "c": [0.0, 0.0, -5.153]}, "about": "Its lattice was relaxed beforehand in our DFT code, with r²SCAN. It's an ordered model of an alloy whose real crystals are usually disordered.", "conduction_edge_at": "Γ", "valence_edge_at": "Γ"}, "cell": {"about": "One neutral dopant in a periodic cell with the undoped lattice, so the dopants form an ordered array, all of them substitutional, with no pairs, clusters or compensating defects. It doesn't show whether so much can be dissolved, or how much of it would be active in a real sample. In particular, one neutral dopant can't form a negative DX centre by taking another's electron.", "formula": "Mg32Zn31O64Nb", "nearest_dopants_apart_ang": 12.2, "vectors_ang": [[6.529, 0.0, 10.305], [6.529, 0.0, -10.305], [6.529, 11.228, 0.0]]}, "structure": {"method": "r²SCAN in VASP 6.6.1 (our patched build), on a k-mesh of 3×3×3, through Γ, with our own optimiser. PBEsol first relaxed 7 starts with no symmetry in a cell of 64 atoms: the dopant on its site, with its neighbours moved out or in, with a bond broken in either of two ways, and shaken. r²SCAN then relaxed the lowest few there, each with the symmetry that it nearly had, and the best once more with no symmetry and a bond stretched. That search was repeated in a cell of 32 atoms, where free electrons cost more, and its best form, if new, was tried too. The lowest, and up to five others that might be lower at this concentration, were then relaxed in this cell. A form with less symmetry is taken only if it's lower by about 0.03 eV. In r²SCAN, a dopant whose valence differs from the replaced atom's began with a moment, and unless one is given lost it, or was lower without it. A hybrid's own relaxation, which wasn't run, might trap a carrier that this leaves free.", "known_error": "The search can miss a lower form for a dopant with two or more spare electrons. ", "site": "Zn site, beside 4 O", "point_group": "m", "keeps_the_site's_symmetry": true, "dopant's_move_ang": 0.35, "bonds_ang": ["O 2.024", "O 2.029", "O 2.029", "O 2.180"], "moment_bohr_magnetons": 2.01, "the_replaced_atom's_bonds_ang": ["O 1.972", "O 1.983", "O 1.983", "O 1.991"], "atoms_near_the_dopant_ang": ["Nb 0.000 0.000 0.000", "O 0.000 2.010 0.234", "O -1.739 -1.004 0.287", "O 1.739 -1.004 0.287", "O 0.000 0.012 -2.180", "O 0.000 -0.003 2.568", "Mg -1.712 -0.952 2.297", "Mg 1.712 -0.952 2.297", "Zn 0.000 1.981 2.298", "Mg -1.672 2.875 -0.365", "Mg 1.672 2.875 -0.365", "Mg 1.667 -2.885 -0.354", "Mg -1.667 -2.885 -0.354", "Zn 3.352 0.029 -0.381", "Zn -3.352 0.029 -0.381", "Mg -1.620 -0.896 -2.888", "Mg 1.620 -0.896 -2.888", "Zn 0.000 1.890 -2.895", "O 0.000 -3.705 0.241", "O 3.255 1.895 0.229", "O -3.255 1.895 0.229", "O 1.632 -2.771 -2.307", "O -1.632 -2.771 -2.307", "O -1.636 2.851 -2.321", "O 1.636 2.851 -2.321", "O 3.273 0.005 -2.354", "O -3.273 0.005 -2.354"]}, "lattice_strain": {"method": "r²SCAN in VASP 6.6.1 (our patched build): the doped cell's stress, less the undoped cell's and corrected for the plane waves' cutoff and the forces left on its atoms, over the host's stiffness. This is the strain that would free the cell, to first order, averaged over the dopant's orientations. It includes the free carriers' own effect. The bands below are at the undoped lattice, and the gap's further change is the undoped host's under this strain, in r²SCAN.", "known_error": "Against measured lattices, for 17 dopants in Si, Ge, diamond, GaAs, GaSb and two oxides, the median error in the strain over the dopants' density was 0.25 Å³, or 9%, with every sign right, which passed our check. In those oxides, Nb's in SrTiO₃ was 1% too large, and Sn's in In₂O₃ 37% too small. It has no layered host.", "mean_linear_strain_percent": 0.207, "by_axis_percent": {"along a": 0.38, "along b": 0.471, "along c": -0.23}, "linear_strain_over_the_dopants'_density_ang3": 3.13, "gap's_further_change_eV": -0.012}, "bands": {"method": "Each method is a self-consistent run in VASP 6.6.1 (our patched build) on the structure above, with a Gaussian smearing of 0.08 eV and no spin–orbit coupling. Our own script unfolds its orbitals by projecting them on the host's Bloch states. A doped cell's band edge is where most of the weight of the host's edge state has gone, so the dopant's own states may lie in the gap beyond it. Where the dopant splits degenerate states, an edge or valley is the mean of those that fold onto one k-point of the cell. Changes are from the same cell with no dopant, and an edge's own shift is against the mean potential at the cores of the host's atoms beyond the dopant's neighbours. A share on an atom is that of the weight within all the atoms' spheres. Carriers count as free where over half of their orbital (or 35%, if that gives a whole number of them) lies on the host's few states nearest the edge, or nearly all on its nearest dozen, and the edge itself holds some. Two filled orbitals that share one such state evenly count as one. The plane waves reach 430 eV, with the PAW files Mg_GW, Nb_sv, O_GW and Zn_GW. The undoped host's Fermi surface for that many carriers comes from fine k-meshes of its primitive cell, in the same method, at 0 K, and gives the rigid bands' values. The unfolded band's shift and slope at one pair of k-points then give the values with the dopant, and those with the same carriers in a uniform background in its place. Those points lie away from the array's Bragg planes, on HSE06's surface for the nearest of 0.5, 1, 2 or 3 carriers in the cell. An ordered array also slows an orbital just by mixing in the host's states that it folds nearby, as a random alloy wouldn't. So the slope is divided by that which the same mixture of up to 14 of the nearest would have in the rigid bands. The Fermi level and the edges keep the array's repulsion between those states, except among nearly level ones, whose mean is taken. The optical mass is ne²/ε₀ωp², with ωp unscreened, so a measured plasma edge lies lower by about √ε∞. It has no enhancement by phonons. None of these functionals has the carriers' dynamical screening, which narrows a real doped crystal's gap, and only the hybrid has part of their exchange. The absorption edge is the lowest vertical transition that the carriers don't block, whether or not it's allowed, with no excitons or band tails. The band that holds no carriers is taken to shift as its edge does. The array folds host states near the conduction edge onto each other, and the dopant's self-consistent potential mixes them. The scattering potential is the root-mean-square matrix element between those that first become nearly level, about 0.78 eV from the edge and 0.56 Å⁻¹ apart, times the cell's volume. Where a second band is nearly level at the same wavevector, the mean includes the element with it too, which may be zero by symmetry. In the Born approximation the rate of scattering between them goes as its square. It isn't a mobility, and says nothing of scattering between other states. It's left out where the dopant mixes them strongly with further levels. Levels are from the doped cell's valence edge, and their ranges are over the k-points that were run. The dopant's own are the states with over a quarter of their weight on it, within the energies that were looked at.", "known_error": "The masses missed our check against measured plasma energies: for 10 pairs of host and dopant, HSE06's median error was 32%, and the meta-GGAs' 19 to 34%. In HSE06, Mo in In₂O₃ got no mass, and counts as a miss. P in Ge was within 1%, Sn in In₂O₃ about 10% too light, C in GaAs 45% too heavy, and Nb in SrTiO₃ 65% too light. Two labs' masses for Al in ZnO themselves differ by a factor of 1.8. The rise of the absorption edge, or of the Fermi level over the valence edge, missed our check: for 10 donors in oxides and GaN, HSE06's was always above the measured one, by a median of 0.24 eV, or 82%, and the meta-GGAs' by 0.23 to 0.29 eV. It had the right order in 39 of the 41 pairs of one lab's samples that differ by over 0.05 eV. The gap's narrowing by carriers missed our check: for Si in β-Ga₂O₃ and Zn in GaAs, HSE06 gave only about 12% of that inferred from measurements, and the meta-GGAs about 5%. Which of a dopant's carriers are bound, and its own levels, weren't checked against measurements, and one dopant in a cell can't be a mixture of charge states. Mo on 6.25% of In₂O₃'s In sites has no free electrons here in HSE06, though measured Mo-doped films have 2 to 5×10²⁰ cm⁻³. In our tests on F in ZnO and Al in Si, a cutoff of 620 eV with finer grids moved the meta-GGAs' change of gap, Fermi level and mass by at most 1%. For Al in 54 atoms of Si, a finer k-mesh moved HSE06's by 3%, 1% and under 1%. The array's shape matters. For 147 dopants in two shapes of cell, scaled to one concentration, r²SCAN's change of gap differed by a median of 0.012 eV (28% of it), and for one in ten by over 0.04 eV, or more than its own size. Between two shapes of cell, for 120 donors and acceptors in r²SCAN, the dopant's effect on the Fermi level differed by a median of 0.006 eV (2% of its depth), and for one in ten by over 0.04 eV (9%). Its effect on the mass differed by under 4% of the mass for nine in ten. ", "r²SCAN, a meta-GGA": {"k_mesh": "3×3×3, through Γ", "spin": "It was started with a moment, and the array's moments are all parallel. An edge's level is the two spins' mean.", "outcome": "Each dopant gives 1 free electron to the host's conduction band, or 6.6×10²⁰ cm⁻³.", "moment_bohr_magnetons": {"cell": 2.01, "in_the_dopant's_sphere": 1.48, "in_its_neighbours'": 0.12}, "undoped_gap_eV": 2.659, "gap_change_eV": -0.002, "conduction_edge": {"shift_eV": -0.016, "weight_kept_percent": 97, "on_the_dopant_percent": 1.0, "minority_spin_over_majority_eV": 0.024}, "valence_edge": {"shift_eV": -0.014, "weight_kept_percent": 92, "on_the_dopant_percent": 0.0, "split_in_the_majority_spin_between": [{"shift_eV": -0.082, "weight_percent": 32}, {"shift_eV": 0.031, "weight_percent": 57}], "minority_spin_over_majority_eV": 0.001}, "free_electrons": {"with_the_dopant": {"fermi_level_above_the_conduction_edge_eV": 0.733, "fermi_level_above_the_valence_edge_eV": 3.39, "absorption_edge's_rise_eV": 0.736, "optical_mass_in_electron_masses": 0.447, "unscreened_plasma_energy_eV": 1.43}, "undoped_in_a_uniform_background": {"gap_change_eV": -0.014, "fermi_level_above_the_conduction_edge_eV": 0.754, "absorption_edge's_rise_eV": 0.745, "optical_mass_in_electron_masses": 0.438, "unscreened_plasma_energy_eV": 1.44}, "undoped_with_rigid_bands": {"fermi_level_above_the_conduction_edge_eV": 0.752, "absorption_edge's_rise_eV": 0.757, "optical_mass_in_electron_masses": 0.438, "optical_mass_by_axis": {"along a": 0.429, "along b": 0.448, "along c": 0.439}, "unscreened_plasma_energy_eV": 1.44, "states_at_the_fermi_level_per_eV_cm3": 1.6e+21}, "rigid_bands'_change_with_spin_orbit_coupling": {"fermi_level's_depth_eV": 0.0, "optical_mass_percent": 0}}, "band_at_the_fermi_surface": {"slope_over_the_undoped_band's": 0.98, "with_only_the_seven_nearest_put_down_to_the_array": 0.98, "with_the_array's_own_slowing": 0.98, "weight_kept_percent": 97, "on_the_dopant_percent": 1.3, "mostly_in_its_shell": "d", "on_the_replaced_atom_when_undoped_percent": 1.0}, "scattering_potential_for_electrons_eV_ang3": 62.0, "dopant's_own_levels": [{"shell": "d", "lies": "in the conduction band", "spin": "majority", "mean_eV": 3.0, "range_eV": [2.99, 3.03], "filled_percent": 100, "on_the_dopant_percent": 79}, {"shell": "d", "lies": "in the conduction band", "spin": "majority", "mean_eV": 4.9, "range_eV": [4.79, 5.1], "filled_percent": 0, "on_the_dopant_percent": 54}, {"shell": "d", "lies": "in the conduction band", "spin": "minority", "mean_eV": 5.44, "range_eV": [5.26, 5.94], "filled_percent": 0, "on_the_dopant_percent": 57}], "energies_looked_at_eV": [-1.1, 6.2]}, "TASK, a meta-GGA made for band gaps": {"k_mesh": "3×3×3, through Γ", "spin": "It was started with a moment, and the array's moments are all parallel. An edge's level is the two spins' mean.", "outcome": "Each dopant gives 1 free electron to the host's conduction band, or 6.6×10²⁰ cm⁻³.", "moment_bohr_magnetons": {"cell": 2.02, "in_the_dopant's_sphere": 1.58, "in_its_neighbours'": 0.01}, "undoped_gap_eV": 3.782, "gap_change_eV": -0.042, "conduction_edge": {"shift_eV": -0.055, "weight_kept_percent": 97, "on_the_dopant_percent": 1.3, "minority_spin_over_majority_eV": 0.051}, "valence_edge": {"shift_eV": -0.012, "weight_kept_percent": 92, "on_the_dopant_percent": 0.0, "split_in_the_majority_spin_between": [{"shift_eV": -0.078, "weight_percent": 34}, {"shift_eV": 0.035, "weight_percent": 56}], "minority_spin_over_majority_eV": 0.0}, "free_electrons": {"with_the_dopant": {"fermi_level_above_the_conduction_edge_eV": 0.664, "fermi_level_above_the_valence_edge_eV": 4.404, "absorption_edge's_rise_eV": 0.626, "optical_mass_in_electron_masses": 0.472, "unscreened_plasma_energy_eV": 1.39}, "undoped_in_a_uniform_background": {"gap_change_eV": -0.048, "fermi_level_above_the_conduction_edge_eV": 0.691, "absorption_edge's_rise_eV": 0.648, "optical_mass_in_electron_masses": 0.456, "unscreened_plasma_energy_eV": 1.41}, "undoped_with_rigid_bands": {"fermi_level_above_the_conduction_edge_eV": 0.687, "absorption_edge's_rise_eV": 0.691, "optical_mass_in_electron_masses": 0.458, "optical_mass_by_axis": {"along a": 0.446, "along b": 0.473, "along c": 0.458}, "unscreened_plasma_energy_eV": 1.41, "states_at_the_fermi_level_per_eV_cm3": 1.6e+21}}, "band_at_the_fermi_surface": {"slope_over_the_undoped_band's": 0.97, "with_only_the_seven_nearest_put_down_to_the_array": 0.97, "with_the_array's_own_slowing": 0.96, "weight_kept_percent": 96, "on_the_dopant_percent": 2.2, "mostly_in_its_shell": "d", "on_the_replaced_atom_when_undoped_percent": 1.1}, "scattering_potential_for_electrons_eV_ang3": 87.0, "impurity_bands_in_the_gap": [{"spin": "majority", "mean_eV": 3.15, "range_eV": [3.14, 3.16], "filled_percent": 100, "on_the_dopant_percent": 81, "on_its_neighbours_percent": 15, "can_hold_electrons": 2}], "dopant's_own_levels": [{"shell": "d", "lies": "in the gap", "spin": "majority", "mean_eV": 3.15, "range_eV": [3.14, 3.16], "filled_percent": 100, "on_the_dopant_percent": 81}, {"shell": "d", "lies": "in the conduction band", "spin": "majority", "mean_eV": 5.46, "range_eV": [5.23, 6.17], "filled_percent": 0, "on_the_dopant_percent": 61}, {"shell": "d", "lies": "in the conduction band", "spin": "minority", "mean_eV": 6.3, "range_eV": [6.04, 6.7], "filled_percent": 0, "on_the_dopant_percent": 64}], "energies_looked_at_eV": [-1.2, 7.2]}, "LAK, a meta-GGA made for gaps and bonding": {"k_mesh": "3×3×3, through Γ", "spin": "It was started with a moment, and the array's moments are all parallel. An edge's level is the two spins' mean.", "outcome": "Each dopant gives 1 free electron to the host's conduction band, or 6.6×10²⁰ cm⁻³.", "moment_bohr_magnetons": {"cell": 2.01, "in_the_dopant's_sphere": 1.5, "in_its_neighbours'": 0.13}, "undoped_gap_eV": 2.854, "gap_change_eV": 0.004, "conduction_edge": {"shift_eV": -0.009, "weight_kept_percent": 83, "on_the_dopant_percent": 11.0, "minority_spin_over_majority_eV": 0.029}, "valence_edge": {"shift_eV": -0.013, "weight_kept_percent": 92, "on_the_dopant_percent": 0.0, "split_in_the_majority_spin_between": [{"shift_eV": -0.079, "weight_percent": 33}, {"shift_eV": 0.034, "weight_percent": 56}], "minority_spin_over_majority_eV": 0.001}, "free_electrons": {"with_the_dopant": {"fermi_level_above_the_conduction_edge_eV": 0.723, "fermi_level_above_the_valence_edge_eV": 3.582, "absorption_edge's_rise_eV": 0.73, "optical_mass_in_electron_masses": 0.449, "unscreened_plasma_energy_eV": 1.42}, "undoped_in_a_uniform_background": {"gap_change_eV": -0.004, "fermi_level_above_the_conduction_edge_eV": 0.741, "absorption_edge's_rise_eV": 0.74, "optical_mass_in_electron_masses": 0.44, "unscreened_plasma_energy_eV": 1.44}, "undoped_with_rigid_bands": {"fermi_level_above_the_conduction_edge_eV": 0.74, "absorption_edge's_rise_eV": 0.744, "optical_mass_in_electron_masses": 0.44, "optical_mass_by_axis": {"along a": 0.431, "along b": 0.449, "along c": 0.441}, "unscreened_plasma_energy_eV": 1.44, "states_at_the_fermi_level_per_eV_cm3": 1.6e+21}}, "band_at_the_fermi_surface": {"slope_over_the_undoped_band's": 0.98, "with_only_the_seven_nearest_put_down_to_the_array": 0.98, "with_the_array's_own_slowing": 0.98, "weight_kept_percent": 97, "on_the_dopant_percent": 1.3, "mostly_in_its_shell": "d", "on_the_replaced_atom_when_undoped_percent": 1.0}, "scattering_potential_for_electrons_eV_ang3": 63.0, "dopant's_own_levels": [{"shell": "d", "lies": "in the conduction band", "spin": "majority", "mean_eV": 2.87, "range_eV": [2.86, 2.88], "filled_percent": 100, "on_the_dopant_percent": 81}, {"shell": "d", "lies": "in the conduction band", "spin": "majority", "mean_eV": 5.01, "range_eV": [4.88, 5.13], "filled_percent": 0, "on_the_dopant_percent": 59}, {"shell": "d", "lies": "in the conduction band", "spin": "minority", "mean_eV": 5.6, "range_eV": [5.39, 5.9], "filled_percent": 0, "on_the_dopant_percent": 59}], "energies_looked_at_eV": [-1.1, 6.4]}, "no_result": {"HSE06": "It wasn't run in this cell."}, "agreement": "The methods agree on the number of free carriers. At the undoped lattice the gap changes by no more than 0.01 eV in r²SCAN and LAK, and narrows in TASK. Against the rigid bands', the optical mass changes by no more than 8% in r²SCAN, TASK and LAK."}, "run_times": ["PBEsol relaxation of a doped cell in VASP, 14 runs (32 to 64 atoms): 174 to 1,738 s each on 8 vCPUs (AMD EPYC, Intel Xeon).", "r²SCAN relaxation of a doped cell in VASP, 9 runs (32 to 128 atoms): 684 to 13,999 s each on 32 vCPUs (AMD EPYC, Intel Xeon).", "r²SCAN bands of the doped cell in VASP (128 atoms): 4,512 s on 32 vCPUs (AMD EPYC).", "r²SCAN bands of the undoped cell in VASP (128 atoms): 1,549 s on 32 vCPUs (Intel Xeon).", "r²SCAN bands of the undoped cell with carriers in a uniform background in VASP (128 atoms): 1,183 s on 32 vCPUs (AMD EPYC).", "TASK bands of the doped cell in VASP (128 atoms): 3,373 s on 32 vCPUs (AMD EPYC).", "TASK bands of the undoped cell in VASP (128 atoms): 2,037 s on 32 vCPUs (AMD EPYC).", "TASK bands of the undoped cell with carriers in a uniform background in VASP (128 atoms): 1,619 s on 32 vCPUs (AMD EPYC).", "LAK bands of the doped cell in VASP (128 atoms): 3,245 s on 32 vCPUs (Intel Xeon).", "LAK bands of the undoped cell in VASP (128 atoms): 1,264 s on 32 vCPUs (AMD EPYC).", "LAK bands of the undoped cell with carriers in a uniform background in VASP (128 atoms): 1,695 s on 32 vCPUs (Intel Xeon).", "r²SCAN stress of the doped cell in VASP (128 atoms): 14,039 s on 32 vCPUs (Intel Xeon).", "r²SCAN stress of the undoped cell in VASP (128 atoms): 3,729 s on 32 vCPUs (AMD EPYC)."]}